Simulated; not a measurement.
{"material": "amorphous Ca₀.₉Si₀.₁O₁.₁ on GaN", "family": "amorphous insulators on GaN and silicon carbide", "design": {"channel": "GaN", "host": "Ca", "guest": "Si", "share": 0.1, "nitrogen": 0}, "what": "one periodic stack of amorphous Ca₀.₉Si₀.₁O₁.₁ and GaN(0001), with two interfaces", "formula": "Ca50Ga120H18N120O71Si6", "method": "Quenched from the melt with the learned potential PET-MAD, and partly relaxed in r²SCAN with the channel's inner planes held. The barriers use this stack's line-up, HSE06 edges for the channel, and dielectric-dependent PBE0 edges for the vibrating glass. The channel is two mirrored halves, whose backs are capped with hydrogen and face each other across a gap.", "check_against_measurements": {"summary": "Barriers for holes were compared with 18 photoemission values from three groups, mostly of simple oxides on GaN. A change of insulator within one group's values was 0.63 eV off, against 1.03 eV for predicting no change, but among the metal oxides alone it was hardly better than predicting no change. Barriers for electrons failed the same check (1.6 eV off, no better than no change), and oxynitrides, the interface's own dipole and the other properties are unchecked.", "properties": {"barrier for holes": {"bar": "missed, with an error in a change of 0.63 eV, where 0.5 was allowed and predicting no change gives 1.03", "least_change_taken_as_resolved": "0.65 eV"}}, "failed": {"barrier for electrons": "an error in a change of 1.63 eV, against a bar of 0.50 and 1.60 for predicting no change"}}, "known_limit": "Against 12 measured cases on GaN and SiC, ten of this method's conduction edges were within about 0.8 eV, as often high as low. MgO's was about 3 eV too low, and that of an oxide of Al and Ti 1.5 eV too high. So a change in the barrier for electrons between insulators was no better than predicting none.", "caveats": ["By our own rule, a cell is partly crystallised if its cations' strongest Bragg peak is over half a perfect crystal's. Glassy ones have 0.15 to 0.4 of it, and some lie between.", "The hybrid's gaps of these glasses can miss those of real films by about 2 eV either way. Silica's is 9.9 eV against a measured 8.9 (Afanas'ev and Stesmans, 2000), and MgO's barriers on GaN are 2.3 eV for holes and 0.1 for electrons, against a measured 1.2 and 2.8 (Supardan and colleagues, 2019)."], "quench_ps": 13.8, "partly_crystallised": false, "strongest_bragg_peak_of_the_cations": 0.228, "barriers_ev": {"electrons": 1.415, "holes": 0.702}, "r2scan_gap_at_one_k_point_ev": 1.858, "largest_force_left_ev_angstrom": 0.219, "structure_from_learned_potential": {"lattice_angstrom": [[9.567, 5.524, 0.0], [-9.567, 5.524, 0.0], [0.0, 0.0, 52.837]], "sites_fractional": [["Ga", 0.004, 0.5014, 0.5309], ["Ga", 0.1688, 0.8351, 0.5235], ["Ga", 0.0016, 0.0068, 0.5324], ["Ga", 0.1723, 0.3395, 0.5281], ["Ga", 0.3409, 0.6677, 0.531], ["Ga", 0.3364, 0.1607, 0.5312], ["Ga", 0.5022, 0.4906, 0.535], ["Ga", 0.6661, 0.8271, 0.5331], ["Ga", 0.5069, 0.0012, 0.5323], ["Ga", 0.675, 0.3346, 0.5311], ["Ga", 0.8335, 0.6687, 0.5334], ["Ga", 0.8339, 0.1651, 0.5236], ["N", 0.1709, 0.667, 0.5186], ["N", 0.3395, 0.9973, 0.5177], ["N", 0.1712, 0.1699, 0.519], ["N", 0.3426, 0.5035, 0.5187], ["N", 0.5033, 0.8338, 0.5193], ["N", 0.5038, 0.328, 0.5193], ["N", 0.6662, 0.6611, 0.5199], ["N", 0.832, 0.9963, 0.5185], ["N", 0.6679, 0.1653, 0.5175], ["N", 0.8409, 0.5061, 0.5193], ["N", 0.0013, 0.8376, 0.5195], ["N", 0.0009, 0.3346, 0.5179], ["Ga", 0.1677, 0.6651, 0.481], ["Ga", 0.3364, 0.002, 0.4809], ["Ga", 0.1675, 0.1665, 0.482], ["Ga", 0.3368, 0.5015, 0.482], ["Ga", 0.501, 0.8337, 0.4825], ["Ga", 0.5005, 0.3338, 0.4826], ["Ga", 0.6656, 0.6649, 0.4831], ["Ga", 0.8324, 0.9969, 0.4813], ["Ga", 0.6647, 0.1666, 0.4808], ["Ga", 0.8339, 0.5013, 0.4824], ["Ga", 0.9972, 0.8332, 0.4816], ["Ga", 0.0013, 0.3349, 0.4806], ["N", 0.0, 0.5, 0.4698], ["N", 0.1667, 0.8333, 0.4698], ["N", 0.0, 0.0, 0.4698], ["N", 0.1667, 0.3333, 0.4698], ["N", 0.3333, 0.6667, 0.4698], ["N", 0.3333, 0.1667, 0.4698], ["N", 0.5, 0.5, 0.4698], ["N", 0.6667, 0.8333, 0.4698], ["N", 0.5, 0.0, 0.4698], ["N", 0.6667, 0.3333, 0.4698], ["N", 0.8333, 0.6667, 0.4698], ["N", 0.8333, 0.1667, 0.4698], ["Ga", 0.0, 0.5, 0.4327], ["Ga", 0.1667, 0.8333, 0.4327], ["Ga", 0.0, 0.0, 0.4327], ["Ga", 0.1667, 0.3333, 0.4327], ["Ga", 0.3333, 0.6667, 0.4327], ["Ga", 0.3333, 0.1667, 0.4327], ["Ga", 0.5, 0.5, 0.4327], ["Ga", 0.6667, 0.8333, 0.4327], ["Ga", 0.5, 0.0, 0.4327], ["Ga", 0.6667, 0.3333, 0.4327], ["Ga", 0.8333, 0.6667, 0.4327], ["Ga", 0.8333, 0.1667, 0.4327], ["N", 0.1667, 0.6667, 0.4206], ["N", 0.3333, 1.0, 0.4206], ["N", 0.1667, 0.1667, 0.4206], ["N", 0.3333, 0.5, 0.4206], ["N", 0.5, 0.8333, 0.4206], ["N", 0.5, 0.3333, 0.4206], ["N", 0.6667, 0.6667, 0.4206], ["N", 0.8333, 1.0, 0.4206], ["N", 0.6667, 0.1667, 0.4206], ["N", 0.8333, 0.5, 0.4206], ["N", 0.0, 0.8333, 0.4206], ["N", 1.0, 0.3333, 0.4206], ["Ga", 0.1667, 0.6667, 0.3836], ["Ga", 0.3333, 1.0, 0.3836], ["Ga", 0.1667, 0.1667, 0.3836], ["Ga", 0.3333, 0.5, 0.3836], ["Ga", 0.5, 0.8333, 0.3836], ["Ga", 0.5, 0.3333, 0.3836], ["Ga", 0.6667, 0.6667, 0.3836], ["Ga", 0.8333, 1.0, 0.3836], ["Ga", 0.6667, 0.1667, 0.3836], ["Ga", 0.8333, 0.5, 0.3836], ["Ga", 0.0, 0.8333, 0.3836], ["Ga", 1.0, 0.3333, 0.3836], ["N", 0.0, 0.5, 0.3714], ["N", 0.1667, 0.8333, 0.3714], ["N", 0.0, 0.0, 0.3714], ["N", 0.1667, 0.3333, 0.3714], ["N", 0.3333, 0.6667, 0.3714], ["N", 0.3333, 0.1667, 0.3714], ["N", 0.5, 0.5, 0.3714], ["N", 0.6667, 0.8333, 0.3714], ["N", 0.5, 0.0, 0.3714], ["N", 0.6667, 0.3333, 0.3714], ["N", 0.8333, 0.6667, 0.3714], ["N", 0.8333, 0.1667, 0.3714], ["Ga", 0.0, 0.5, 0.3344], ["Ga", 0.1667, 0.8333, 0.3344], ["Ga", 0.0, 0.0, 0.3344], ["Ga", 0.1667, 0.3333, 0.3344], ["Ga", 0.3333, 0.6667, 0.3344], ["Ga", 0.3333, 0.1667, 0.3344], ["Ga", 0.5, 0.5, 0.3344], ["Ga", 0.6667, 0.8333, 0.3344], ["Ga", 0.5, 0.0, 0.3344], ["Ga", 0.6667, 0.3333, 0.3344], ["Ga", 0.8333, 0.6667, 0.3344], ["Ga", 0.8333, 0.1667, 0.3344], ["N", 0.1667, 0.6667, 0.3223], ["N", 0.3333, 1.0, 0.3223], ["N", 0.1667, 0.1667, 0.3223], ["N", 0.3333, 0.5, 0.3223], ["N", 0.5, 0.8333, 0.3223], ["N", 0.5, 0.3333, 0.3223], ["N", 0.6667, 0.6667, 0.3223], ["N", 0.8333, 1.0, 0.3223], ["N", 0.6667, 0.1667, 0.3223], ["N", 0.8333, 0.5, 0.3223], ["N", 0.0, 0.8333, 0.3223], ["N", 1.0, 0.3333, 0.3223], ["H", 0.3333, 1.0, 0.303], ["H", 0.1667, 0.1667, 0.303], ["H", 0.3333, 0.5, 0.303], ["H", 0.5, 0.8333, 0.303], ["H", 0.6667, 0.6667, 0.303], ["H", 0.6667, 0.1667, 0.303], ["H", 0.8333, 0.5, 0.303], ["H", 0.0, 0.8333, 0.303], ["H", 1.0, 0.3333, 0.303], ["Ga", 0.0012, 0.4959, 0.0], ["Ga", 0.1592, 0.8232, 0.9979], ["Ga", 0.0032, 0.9984, 0.0007], ["Ga", 0.1714, 0.3326, 0.0073], ["Ga", 0.3318, 0.6643, 0.9983], ["Ga", 0.3345, 0.1635, 0.9974], ["Ga", 0.501, 0.4963, 0.9959], ["Ga", 0.6688, 0.8298, 0.9977], ["Ga", 0.5021, 0.0021, 0.9967], ["Ga", 0.6707, 0.3393, 0.9964], ["Ga", 0.8325, 0.6691, 0.0026], ["Ga", 0.8336, 0.1651, 0.0079], ["N", 0.1665, 0.6613, 0.0124], ["N", 0.3317, 0.9942, 0.0104], ["N", 0.1678, 0.1639, 0.0124], ["N", 0.3363, 0.5006, 0.0121], ["N", 0.5035, 0.8342, 0.0098], ["N", 0.5014, 0.3311, 0.0106], ["N", 0.662, 0.6648, 0.0122], ["N", 0.833, 0.9965, 0.0121], ["N", 0.668, 0.1697, 0.0114], ["N", 0.8351, 0.5008, 0.0118], ["N", 0.0022, 0.8346, 0.0133], ["N", 0.0026, 0.3299, 0.0142], ["Ga", 0.1673, 0.6669, 0.0487], ["Ga", 0.3327, 0.9986, 0.0477], ["Ga", 0.1676, 0.1643, 0.0498], ["Ga", 0.3372, 0.5033, 0.0493], ["Ga", 0.5008, 0.834, 0.0477], ["Ga", 0.5003, 0.3336, 0.0476], ["Ga", 0.6649, 0.666, 0.0488], ["Ga", 0.8326, 0.9964, 0.0498], ["Ga", 0.6631, 0.1672, 0.0492], ["Ga", 0.8328, 0.4993, 0.0487], ["Ga", 0.0013, 0.8329, 0.0495], ["Ga", 0.001, 0.3352, 0.0513], ["N", 0.0, 0.5, 0.0613], ["N", 0.1667, 0.8333, 0.0613], ["N", 0.0, 0.0, 0.0613], ["N", 0.1667, 0.3333, 0.0613], ["N", 0.3333, 0.6667, 0.0613], ["N", 0.3333, 0.1667, 0.0613], ["N", 0.5, 0.5, 0.0613], ["N", 0.6667, 0.8333, 0.0613], ["N", 0.5, 0.0, 0.0613], ["N", 0.6667, 0.3333, 0.0613], ["N", 0.8333, 0.6667, 0.0613], ["N", 0.8333, 0.1667, 0.0613], ["Ga", 0.0, 0.5, 0.0983], ["Ga", 0.1667, 0.8333, 0.0983], ["Ga", 0.0, 0.0, 0.0983], ["Ga", 0.1667, 0.3333, 0.0983], ["Ga", 0.3333, 0.6667, 0.0983], ["Ga", 0.3333, 0.1667, 0.0983], ["Ga", 0.5, 0.5, 0.0983], ["Ga", 0.6667, 0.8333, 0.0983], ["Ga", 0.5, 0.0, 0.0983], ["Ga", 0.6667, 0.3333, 0.0983], ["Ga", 0.8333, 0.6667, 0.0983], ["Ga", 0.8333, 0.1667, 0.0983], ["N", 0.1667, 0.6667, 0.1104], ["N", 0.3333, 1.0, 0.1104], ["N", 0.1667, 0.1667, 0.1104], ["N", 0.3333, 0.5, 0.1104], ["N", 0.5, 0.8333, 0.1104], ["N", 0.5, 0.3333, 0.1104], ["N", 0.6667, 0.6667, 0.1104], ["N", 0.8333, 1.0, 0.1104], ["N", 0.6667, 0.1667, 0.1104], ["N", 0.8333, 0.5, 0.1104], ["N", 0.0, 0.8333, 0.1104], ["N", 1.0, 0.3333, 0.1104], ["Ga", 0.1667, 0.6667, 0.1475], ["Ga", 0.3333, 1.0, 0.1475], ["Ga", 0.1667, 0.1667, 0.1475], ["Ga", 0.3333, 0.5, 0.1475], ["Ga", 0.5, 0.8333, 0.1475], ["Ga", 0.5, 0.3333, 0.1475], ["Ga", 0.6667, 0.6667, 0.1475], ["Ga", 0.8333, 1.0, 0.1475], ["Ga", 0.6667, 0.1667, 0.1475], ["Ga", 0.8333, 0.5, 0.1475], ["Ga", 0.0, 0.8333, 0.1475], ["Ga", 1.0, 0.3333, 0.1475], ["N", 0.0, 0.5, 0.1596], ["N", 0.1667, 0.8333, 0.1596], ["N", 0.0, 0.0, 0.1596], ["N", 0.1667, 0.3333, 0.1596], ["N", 0.3333, 0.6667, 0.1596], ["N", 0.3333, 0.1667, 0.1596], ["N", 0.5, 0.5, 0.1596], ["N", 0.6667, 0.8333, 0.1596], ["N", 0.5, 0.0, 0.1596], ["N", 0.6667, 0.3333, 0.1596], ["N", 0.8333, 0.6667, 0.1596], ["N", 0.8333, 0.1667, 0.1596], ["Ga", 0.0, 0.5, 0.1966], ["Ga", 0.1667, 0.8333, 0.1966], ["Ga", 0.0, 0.0, 0.1966], ["Ga", 0.1667, 0.3333, 0.1966], ["Ga", 0.3333, 0.6667, 0.1966], ["Ga", 0.3333, 0.1667, 0.1966], ["Ga", 0.5, 0.5, 0.1966], ["Ga", 0.6667, 0.8333, 0.1966], ["Ga", 0.5, 0.0, 0.1966], ["Ga", 0.6667, 0.3333, 0.1966], ["Ga", 0.8333, 0.6667, 0.1966], ["Ga", 0.8333, 0.1667, 0.1966], ["N", 0.1667, 0.6667, 0.2087], ["N", 0.3333, 1.0, 0.2087], ["N", 0.1667, 0.1667, 0.2087], ["N", 0.3333, 0.5, 0.2087], ["N", 0.5, 0.8333, 0.2087], ["N", 0.5, 0.3333, 0.2087], ["N", 0.6667, 0.6667, 0.2087], ["N", 0.8333, 1.0, 0.2087], ["N", 0.6667, 0.1667, 0.2087], ["N", 0.8333, 0.5, 0.2087], ["N", 0.0, 0.8333, 0.2087], ["N", 1.0, 0.3333, 0.2087], ["H", 0.3333, 1.0, 0.228], ["H", 0.1667, 0.1667, 0.228], ["H", 0.3333, 0.5, 0.228], ["H", 0.5, 0.8333, 0.228], ["H", 0.6667, 0.6667, 0.228], ["H", 0.6667, 0.1667, 0.228], ["H", 0.8333, 0.5, 0.228], ["H", 0.0, 0.8333, 0.228], ["H", 1.0, 0.3333, 0.228], ["O", 0.1836, 0.4858, 0.6072], ["O", 0.3941, 0.4966, 0.7204], ["O", 0.7258, 0.0887, 0.7242], ["O", 0.0842, 0.2749, 0.6605], ["O", 0.5028, 0.2643, 0.7431], ["Ca", 0.6928, 0.9976, 0.5903], ["O", 0.3405, 0.2334, 0.6692], ["O", 0.8207, 0.1263, 0.6256], ["O", 0.977, 0.4344, 0.9676], ["O", 0.6488, 0.1955, 0.9086], ["O", 0.1646, 0.8429, 0.6112], ["Ca", 0.6333, 0.8772, 0.7021], ["O", 0.9957, 0.0328, 0.5657], ["Si", 0.8569, 0.8367, 0.9537], ["Ca", 0.6716, 0.3723, 0.65], ["O", 0.2093, 0.1367, 0.7132], ["Ca", 0.9948, 0.8712, 0.5909], ["Ca", 0.3263, 0.5412, 0.7936], ["Ca", 0.7884, 0.3859, 0.8055], ["O", 0.8315, 0.5742, 0.7828], ["Ca", 0.9576, 0.0442, 0.6407], ["Si", 0.0602, 0.2572, 0.9039], ["O", 0.8292, 0.936, 0.6799], ["O", 0.3244, 0.6573, 0.9639], ["O", 0.3852, 0.0519, 0.6984], ["O", 0.1381, 0.6177, 0.6606], ["Si", 0.5229, 0.62, 0.7371], ["O", 0.1679, 0.1401, 0.6184], ["Ca", 0.2733, 0.8169, 0.6827], ["Ca", 0.7095, 0.7157, 0.6555], ["O", 0.4936, 0.7509, 0.7362], ["O", 0.8455, 0.6778, 0.5678], ["Ca", 0.611, 0.9559, 0.7598], ["Ca", 0.7506, 0.1909, 0.9456], ["O", 0.604, 0.96, 0.855], ["Ca", 0.608, 0.043, 0.6444], ["Ca", 0.2254, 0.6078, 0.8854], ["O", 0.0628, 0.37, 0.715], ["O", 0.5212, 0.0157, 0.5664], ["Ca", 0.6787, 0.4704, 0.749], ["O", 0.0428, 0.5128, 0.5659], ["O", 0.3135, 0.112, 0.5645], ["O", 0.6612, 0.8199, 0.5669], ["Ca", 0.8981, 0.2859, 0.7462], ["Ca", 0.5049, 0.6778, 0.9409], ["O", 0.4923, 0.5071, 0.9626], ["O", 0.1566, 0.9562, 0.6733], ["O", 0.1851, 0.32, 0.7799], ["Ca", 0.1496, 0.0824, 0.9336], ["Ca", 0.2444, 0.9623, 0.7366], ["Ca", 0.9817, 0.1351, 0.7916], ["Ca", 0.8929, 0.1811, 0.689], ["Ca", 0.4757, 0.9806, 0.8922], ["Ca", 0.9595, 0.515, 0.6938], ["O", 0.0378, 0.5843, 0.911], ["Ca", 0.1453, 0.4755, 0.9423], ["O", 0.3093, 0.1545, 0.9639], ["O", 0.2418, 0.5714, 0.8326], ["O", 0.6876, 0.3431, 0.9621], ["Ca", 0.2212, 0.335, 0.6946], ["Si", 0.3265, 0.8108, 0.7837], ["O", 0.937, 0.2645, 0.9202], ["Ca", 0.3414, 0.8487, 0.5885], ["O", 0.2415, 0.8298, 0.8067], ["O", 0.4848, 0.8437, 0.6716], ["O", 0.15, 0.7175, 0.7174], ["Ca", 0.1961, 0.2059, 0.5795], ["O", 0.7115, 0.8434, 0.9614], ["O", 0.4003, 0.7586, 0.9109], ["O", 0.9176, 0.1148, 0.8329], ["O", 0.2251, 0.6511, 0.7715], ["Ca", 0.5183, 0.2118, 0.5844], ["Ca", 0.2826, 0.044, 0.6335], ["Ca", 0.9204, 0.5832, 0.948], ["O", 0.8144, 0.2181, 0.7874], ["O", 0.8289, 0.6948, 0.9684], ["Ca", 0.2468, 0.5945, 0.7302], ["O", 0.0069, 0.8423, 0.7449], ["Ca", 0.7034, 0.0159, 0.8148], ["O", 0.9055, 0.8254, 0.9255], ["Si", 0.1795, 0.5053, 0.577], ["O", 0.4936, 0.4536, 0.5687], ["Ca", 0.6269, 0.6485, 0.5926], ["O", 0.0138, 0.0991, 0.8957], ["O", 0.0732, 0.3578, 0.8795], ["O", 0.4989, 0.5639, 0.6357], ["O", 0.1982, 0.3236, 0.9216], ["O", 0.8445, 0.8061, 0.6227], ["O", 0.7616, 0.2761, 0.6762], ["Ca", 0.9804, 0.3671, 0.635], ["Ca", 0.9373, 0.8269, 0.7019], ["Ca", 0.8129, 0.771, 0.7679], ["O", 0.3128, 0.6515, 0.5663], ["Ca", 0.3744, 0.683, 0.6392], ["O", 0.4693, 0.8201, 0.7964], ["Ca", 0.0848, 0.662, 0.8321], ["O", 0.7125, 0.325, 0.5639], ["O", 0.9093, 0.4413, 0.8415], ["Ca", 0.2891, 0.3476, 0.6369], ["Ca", 0.0004, 0.6935, 0.6411], ["O", 0.6842, 0.6798, 0.7279], ["O", 0.9834, 0.9837, 0.966], ["Ca", 0.0145, 0.6476, 0.7546], ["O", 0.8485, 0.4443, 0.7327], ["Ca", 0.3234, 0.848, 0.9448], ["Ca", 0.8601, 0.5039, 0.5851], ["Ca", 0.3906, 0.8097, 0.8378], ["Ca", 0.8276, 0.0251, 0.8696], ["O", 0.2147, 0.782, 0.8659], ["Ca", 0.4893, 0.2105, 0.939], ["O", 0.8557, 0.4766, 0.6256], ["O", 0.7837, 0.9405, 0.7813], ["Ca", 0.1014, 0.8135, 0.8991], ["O", 0.2931, 0.9931, 0.9155], ["O", 0.1207, 0.7717, 0.965], ["O", 0.3832, 0.9278, 0.7617], ["O", 0.518, 0.1773, 0.6267], ["O", 0.1699, 0.3717, 0.5624], ["O", 0.8462, 0.6362, 0.6752], ["Ca", 0.6094, 0.2043, 0.7125], ["Si", 0.2749, 0.1, 0.6883], ["Ca", 0.0535, 0.3525, 0.8382], ["Ca", 0.8692, 0.3746, 0.8904], ["Ca", 0.332, 0.3086, 0.7498], ["O", 0.5015, 0.8699, 0.6152], ["O", 0.5075, 0.5481, 0.765], ["O", 0.5244, 0.0255, 0.9624]]}, "structure_after_r2scan": {"lattice_angstrom": [[9.567, 5.524, 0.0], [-9.567, 5.524, 0.0], [0.0, 0.0, 52.837]], "sites_fractional": [["Ga", 0.0005, 0.502, 0.5313], ["Ga", 0.1662, 0.8358, 0.5245], ["Ga", 0.0008, 0.0071, 0.5333], ["Ga", 0.1696, 0.339, 0.5292], ["Ga", 0.3375, 0.6663, 0.5314], ["Ga", 0.3346, 0.1622, 0.532], ["Ga", 0.4988, 0.4922, 0.5353], ["Ga", 0.665, 0.8254, 0.5339], ["Ga", 0.5052, 1.0, 0.533], ["Ga", 0.6729, 0.3365, 0.5316], ["Ga", 0.8373, 0.6708, 0.5331], ["Ga", 0.8333, 0.1657, 0.5243], ["N", 0.169, 0.6676, 0.5191], ["N", 0.3384, 0.9982, 0.5184], ["N", 0.1698, 0.1708, 0.5193], ["N", 0.3383, 0.503, 0.5188], ["N", 0.5015, 0.8325, 0.5198], ["N", 0.5019, 0.3299, 0.5197], ["N", 0.6663, 0.661, 0.5204], ["N", 0.8304, 0.9963, 0.5191], ["N", 0.6665, 0.1661, 0.5183], ["N", 0.8387, 0.5047, 0.519], ["N", 0.0016, 0.8411, 0.5188], ["N", 0.9997, 0.3356, 0.5181], ["Ga", 0.1675, 0.6655, 0.4815], ["Ga", 0.3361, 0.0019, 0.4815], ["Ga", 0.1673, 0.1667, 0.4825], ["Ga", 0.3361, 0.5011, 0.4822], ["Ga", 0.5008, 0.8335, 0.4829], ["Ga", 0.5002, 0.3341, 0.483], ["Ga", 0.6657, 0.6648, 0.4834], ["Ga", 0.8324, 0.9967, 0.4818], ["Ga", 0.6645, 0.1668, 0.4814], ["Ga", 0.8336, 0.501, 0.4824], ["Ga", 0.9976, 0.8339, 0.4817], ["Ga", 0.0012, 0.335, 0.481], ["N", 0.0, 0.5, 0.4698], ["N", 0.1667, 0.8333, 0.4698], ["N", 0.0, 0.0, 0.4698], ["N", 0.1667, 0.3333, 0.4698], ["N", 0.3333, 0.6667, 0.4698], ["N", 0.3333, 0.1667, 0.4698], ["N", 0.5, 0.5, 0.4698], ["N", 0.6667, 0.8333, 0.4698], ["N", 0.5, 0.0, 0.4698], ["N", 0.6667, 0.3333, 0.4698], ["N", 0.8333, 0.6667, 0.4698], ["N", 0.8333, 0.1667, 0.4698], ["Ga", 0.0, 0.5, 0.4327], ["Ga", 0.1667, 0.8333, 0.4327], ["Ga", 0.0, 0.0, 0.4327], ["Ga", 0.1667, 0.3333, 0.4327], ["Ga", 0.3333, 0.6667, 0.4327], ["Ga", 0.3333, 0.1667, 0.4327], ["Ga", 0.5, 0.5, 0.4327], ["Ga", 0.6667, 0.8333, 0.4327], ["Ga", 0.5, 0.0, 0.4327], ["Ga", 0.6667, 0.3333, 0.4327], ["Ga", 0.8333, 0.6667, 0.4327], ["Ga", 0.8333, 0.1667, 0.4327], ["N", 0.1667, 0.6667, 0.4206], ["N", 0.3333, 1.0, 0.4206], ["N", 0.1667, 0.1667, 0.4206], ["N", 0.3333, 0.5, 0.4206], ["N", 0.5, 0.8333, 0.4206], ["N", 0.5, 0.3333, 0.4206], ["N", 0.6667, 0.6667, 0.4206], ["N", 0.8333, 1.0, 0.4206], ["N", 0.6667, 0.1667, 0.4206], ["N", 0.8333, 0.5, 0.4206], ["N", 0.0, 0.8333, 0.4206], ["N", 1.0, 0.3333, 0.4206], ["Ga", 0.1667, 0.6667, 0.3836], ["Ga", 0.3333, 1.0, 0.3836], ["Ga", 0.1667, 0.1667, 0.3836], ["Ga", 0.3333, 0.5, 0.3836], ["Ga", 0.5, 0.8333, 0.3836], ["Ga", 0.5, 0.3333, 0.3836], ["Ga", 0.6667, 0.6667, 0.3836], ["Ga", 0.8333, 1.0, 0.3836], ["Ga", 0.6667, 0.1667, 0.3836], ["Ga", 0.8333, 0.5, 0.3836], ["Ga", 0.0, 0.8333, 0.3836], ["Ga", 1.0, 0.3333, 0.3836], ["N", 0.0, 0.5, 0.3714], ["N", 0.1667, 0.8333, 0.3714], ["N", 0.0, 0.0, 0.3714], ["N", 0.1667, 0.3333, 0.3714], ["N", 0.3333, 0.6667, 0.3714], ["N", 0.3333, 0.1667, 0.3714], ["N", 0.5, 0.5, 0.3714], ["N", 0.6667, 0.8333, 0.3714], ["N", 0.5, 0.0, 0.3714], ["N", 0.6667, 0.3333, 0.3714], ["N", 0.8333, 0.6667, 0.3714], ["N", 0.8333, 0.1667, 0.3714], ["Ga", 0.0, 0.5, 0.3344], ["Ga", 0.1667, 0.8333, 0.3344], ["Ga", 0.0, 0.0, 0.3344], ["Ga", 0.1667, 0.3333, 0.3344], ["Ga", 0.3333, 0.6667, 0.3344], ["Ga", 0.3333, 0.1667, 0.3344], ["Ga", 0.5, 0.5, 0.3344], ["Ga", 0.6667, 0.8333, 0.3344], ["Ga", 0.5, 0.0, 0.3344], ["Ga", 0.6667, 0.3333, 0.3344], ["Ga", 0.8333, 0.6667, 0.3344], ["Ga", 0.8333, 0.1667, 0.3344], ["N", 0.1667, 0.6667, 0.3223], ["N", 0.3333, 1.0, 0.3223], ["N", 0.1667, 0.1667, 0.3223], ["N", 0.3333, 0.5, 0.3223], ["N", 0.5, 0.8333, 0.3223], ["N", 0.5, 0.3333, 0.3223], ["N", 0.6667, 0.6667, 0.3223], ["N", 0.8333, 1.0, 0.3223], ["N", 0.6667, 0.1667, 0.3223], ["N", 0.8333, 0.5, 0.3223], ["N", 0.0, 0.8333, 0.3223], ["N", 1.0, 0.3333, 0.3223], ["H", 0.3333, 1.0, 0.303], ["H", 0.1667, 0.1667, 0.303], ["H", 0.3333, 0.5, 0.303], ["H", 0.5, 0.8333, 0.303], ["H", 0.6667, 0.6667, 0.303], ["H", 0.6667, 0.1667, 0.303], ["H", 0.8333, 0.5, 0.303], ["H", 0.0, 0.8333, 0.303], ["H", 1.0, 0.3333, 0.303], ["Ga", 0.0018, 0.4971, 0.9991], ["Ga", 0.157, 0.8225, 0.998], ["Ga", 0.0011, 0.9984, 0.0006], ["Ga", 0.1702, 0.3332, 0.0061], ["Ga", 0.3315, 0.6679, 0.9998], ["Ga", 0.334, 0.1646, 0.997], ["Ga", 0.5003, 0.5, 0.9961], ["Ga", 0.6668, 0.8326, 0.9988], ["Ga", 0.5022, 0.001, 0.9964], ["Ga", 0.671, 0.3416, 0.9983], ["Ga", 0.8317, 0.6709, 0.0024], ["Ga", 0.8333, 0.1666, 0.007], ["N", 0.1643, 0.6619, 0.0128], ["N", 0.3313, 0.9953, 0.0099], ["N", 0.167, 0.1645, 0.012], ["N", 0.3359, 0.5007, 0.0118], ["N", 0.5035, 0.8364, 0.0111], ["N", 0.4998, 0.3337, 0.0107], ["N", 0.6609, 0.6658, 0.0123], ["N", 0.833, 0.9987, 0.0123], ["N", 0.6673, 0.1703, 0.0114], ["N", 0.8374, 0.5043, 0.012], ["N", 0.0011, 0.8357, 0.0133], ["N", 0.0021, 0.3313, 0.0136], ["Ga", 0.1664, 0.6668, 0.0489], ["Ga", 0.3326, 0.9987, 0.0473], ["Ga", 0.1675, 0.1647, 0.0494], ["Ga", 0.3367, 0.5027, 0.0491], ["Ga", 0.5008, 0.8346, 0.0481], ["Ga", 0.4996, 0.3339, 0.0477], ["Ga", 0.6647, 0.6659, 0.0488], ["Ga", 0.8328, 0.9972, 0.0497], ["Ga", 0.6633, 0.1669, 0.0491], ["Ga", 0.8337, 0.5004, 0.0488], ["Ga", 0.0012, 0.8331, 0.0494], ["Ga", 0.0009, 0.3353, 0.0507], ["N", 0.0, 0.5, 0.0613], ["N", 0.1667, 0.8333, 0.0613], ["N", 0.0, 0.0, 0.0613], ["N", 0.1667, 0.3333, 0.0613], ["N", 0.3333, 0.6667, 0.0613], ["N", 0.3333, 0.1667, 0.0613], ["N", 0.5, 0.5, 0.0613], ["N", 0.6667, 0.8333, 0.0613], ["N", 0.5, 0.0, 0.0613], ["N", 0.6667, 0.3333, 0.0613], ["N", 0.8333, 0.6667, 0.0613], ["N", 0.8333, 0.1667, 0.0613], ["Ga", 0.0, 0.5, 0.0983], ["Ga", 0.1667, 0.8333, 0.0983], ["Ga", 0.0, 0.0, 0.0983], ["Ga", 0.1667, 0.3333, 0.0983], ["Ga", 0.3333, 0.6667, 0.0983], ["Ga", 0.3333, 0.1667, 0.0983], ["Ga", 0.5, 0.5, 0.0983], ["Ga", 0.6667, 0.8333, 0.0983], ["Ga", 0.5, 0.0, 0.0983], ["Ga", 0.6667, 0.3333, 0.0983], ["Ga", 0.8333, 0.6667, 0.0983], ["Ga", 0.8333, 0.1667, 0.0983], ["N", 0.1667, 0.6667, 0.1104], ["N", 0.3333, 1.0, 0.1104], ["N", 0.1667, 0.1667, 0.1104], ["N", 0.3333, 0.5, 0.1104], ["N", 0.5, 0.8333, 0.1104], ["N", 0.5, 0.3333, 0.1104], ["N", 0.6667, 0.6667, 0.1104], ["N", 0.8333, 1.0, 0.1104], ["N", 0.6667, 0.1667, 0.1104], ["N", 0.8333, 0.5, 0.1104], ["N", 0.0, 0.8333, 0.1104], ["N", 1.0, 0.3333, 0.1104], ["Ga", 0.1667, 0.6667, 0.1475], ["Ga", 0.3333, 1.0, 0.1475], ["Ga", 0.1667, 0.1667, 0.1475], ["Ga", 0.3333, 0.5, 0.1475], ["Ga", 0.5, 0.8333, 0.1475], ["Ga", 0.5, 0.3333, 0.1475], ["Ga", 0.6667, 0.6667, 0.1475], ["Ga", 0.8333, 1.0, 0.1475], ["Ga", 0.6667, 0.1667, 0.1475], ["Ga", 0.8333, 0.5, 0.1475], ["Ga", 0.0, 0.8333, 0.1475], ["Ga", 1.0, 0.3333, 0.1475], ["N", 0.0, 0.5, 0.1596], ["N", 0.1667, 0.8333, 0.1596], ["N", 0.0, 0.0, 0.1596], ["N", 0.1667, 0.3333, 0.1596], ["N", 0.3333, 0.6667, 0.1596], ["N", 0.3333, 0.1667, 0.1596], ["N", 0.5, 0.5, 0.1596], ["N", 0.6667, 0.8333, 0.1596], ["N", 0.5, 0.0, 0.1596], ["N", 0.6667, 0.3333, 0.1596], ["N", 0.8333, 0.6667, 0.1596], ["N", 0.8333, 0.1667, 0.1596], ["Ga", 0.0, 0.5, 0.1966], ["Ga", 0.1667, 0.8333, 0.1966], ["Ga", 0.0, 0.0, 0.1966], ["Ga", 0.1667, 0.3333, 0.1966], ["Ga", 0.3333, 0.6667, 0.1966], ["Ga", 0.3333, 0.1667, 0.1966], ["Ga", 0.5, 0.5, 0.1966], ["Ga", 0.6667, 0.8333, 0.1966], ["Ga", 0.5, 0.0, 0.1966], ["Ga", 0.6667, 0.3333, 0.1966], ["Ga", 0.8333, 0.6667, 0.1966], ["Ga", 0.8333, 0.1667, 0.1966], ["N", 0.1667, 0.6667, 0.2087], ["N", 0.3333, 1.0, 0.2087], ["N", 0.1667, 0.1667, 0.2087], ["N", 0.3333, 0.5, 0.2087], ["N", 0.5, 0.8333, 0.2087], ["N", 0.5, 0.3333, 0.2087], ["N", 0.6667, 0.6667, 0.2087], ["N", 0.8333, 1.0, 0.2087], ["N", 0.6667, 0.1667, 0.2087], ["N", 0.8333, 0.5, 0.2087], ["N", 0.0, 0.8333, 0.2087], ["N", 1.0, 0.3333, 0.2087], ["H", 0.3333, 1.0, 0.228], ["H", 0.1667, 0.1667, 0.228], ["H", 0.3333, 0.5, 0.228], ["H", 0.5, 0.8333, 0.228], ["H", 0.6667, 0.6667, 0.228], ["H", 0.6667, 0.1667, 0.228], ["H", 0.8333, 0.5, 0.228], ["H", 0.0, 0.8333, 0.228], ["H", 1.0, 0.3333, 0.228], ["O", 0.1746, 0.4913, 0.6081], ["O", 0.3479, 0.4781, 0.7303], ["O", 0.688, 0.0693, 0.7264], ["O", 0.0712, 0.2715, 0.6662], ["O", 0.4078, 0.247, 0.7554], ["Ca", 0.6959, 0.9939, 0.5913], ["O", 0.3269, 0.2158, 0.6737], ["O", 0.8139, 0.12, 0.6264], ["O", 0.9815, 0.4404, 0.9665], ["O", 0.6186, 0.2574, 0.9107], ["O", 0.163, 0.8403, 0.6122], ["Ca", 0.6007, 0.8598, 0.705], ["O", 0.9968, 0.0363, 0.5666], ["Si", 0.8443, 0.8381, 0.954], ["Ca", 0.6545, 0.3542, 0.6493], ["O", 0.1381, 0.0863, 0.7106], ["Ca", 0.9885, 0.8707, 0.5926], ["Ca", 0.3018, 0.5713, 0.8041], ["Ca", 0.7527, 0.3731, 0.8085], ["O", 0.7954, 0.5534, 0.7831], ["Ca", 0.952, 0.0459, 0.6434], ["Si", 0.0216, 0.2447, 0.9043], ["O", 0.802, 0.9285, 0.6827], ["O", 0.3281, 0.6681, 0.966], ["O", 0.3467, 0.036, 0.7064], ["O", 0.1204, 0.6093, 0.6639], ["Si", 0.4782, 0.6121, 0.7449], ["O", 0.1665, 0.1462, 0.6214], ["Ca", 0.243, 0.7981, 0.6905], ["Ca", 0.7033, 0.7156, 0.6566], ["O", 0.4543, 0.7436, 0.7392], ["O", 0.884, 0.6912, 0.5659], ["Ca", 0.5738, 0.9496, 0.7637], ["Ca", 0.7183, 0.1998, 0.9431], ["O", 0.5524, 0.9882, 0.8602], ["Ca", 0.6024, 0.03, 0.6458], ["Ca", 0.1861, 0.6176, 0.884], ["O", 0.0288, 0.3368, 0.7243], ["O", 0.5197, 0.0108, 0.5673], ["Ca", 0.6209, 0.4383, 0.7516], ["O", 0.035, 0.5123, 0.5664], ["O", 0.3145, 0.1186, 0.5653], ["O", 0.6556, 0.8136, 0.5677], ["Ca", 0.8374, 0.2686, 0.7486], ["Ca", 0.4979, 0.69, 0.9418], ["O", 0.4948, 0.507, 0.9618], ["O", 0.1481, 0.9332, 0.6726], ["O", 0.1406, 0.3344, 0.7993], ["Ca", 0.1437, 0.0926, 0.9341], ["Ca", 0.2424, 0.027, 0.7457], ["Ca", 0.9279, 0.1301, 0.7976], ["Ca", 0.8722, 0.1654, 0.6932], ["Ca", 0.4599, 0.0565, 0.8933], ["Ca", 0.912, 0.5072, 0.6966], ["O", 0.9959, 0.5809, 0.9104], ["Ca", 0.1586, 0.5127, 0.9396], ["O", 0.3165, 0.1722, 0.9633], ["O", 0.2103, 0.5974, 0.8398], ["O", 0.6896, 0.3608, 0.9643], ["Ca", 0.1931, 0.3105, 0.7029], ["Si", 0.2858, 0.8144, 0.7867], ["O", 0.8543, 0.2007, 0.9093], ["Ca", 0.3374, 0.8429, 0.5902], ["O", 0.1883, 0.836, 0.807], ["O", 0.4572, 0.847, 0.6745], ["O", 0.085, 0.6693, 0.7213], ["Ca", 0.1978, 0.2118, 0.5821], ["O", 0.7025, 0.8447, 0.9631], ["O", 0.3419, 0.7065, 0.9153], ["O", 0.8668, 0.1185, 0.8379], ["O", 0.1905, 0.6492, 0.7768], ["Ca", 0.5153, 0.2001, 0.5856], ["Ca", 0.2732, 0.0363, 0.6352], ["Ca", 0.9084, 0.5784, 0.9487], ["O", 0.7521, 0.1947, 0.7891], ["O", 0.8243, 0.698, 0.9683], ["Ca", 0.1959, 0.5683, 0.7367], ["O", 0.9794, 0.8565, 0.75], ["Ca", 0.653, 0.0083, 0.8202], ["O", 0.8727, 0.8267, 0.9247], ["Si", 0.168, 0.5016, 0.5778], ["O", 0.4691, 0.4596, 0.5689], ["Ca", 0.518, 0.6414, 0.5947], ["O", 0.0131, 0.1047, 0.8929], ["O", 0.067, 0.3747, 0.8841], ["O", 0.4723, 0.56, 0.639], ["O", 0.1218, 0.2963, 0.9291], ["O", 0.8676, 0.8206, 0.6284], ["O", 0.7354, 0.2491, 0.6753], ["Ca", 0.9742, 0.3722, 0.6391], ["Ca", 0.9343, 0.8449, 0.7053], ["Ca", 0.7769, 0.7648, 0.772], ["O", 0.3098, 0.6455, 0.5673], ["Ca", 0.3457, 0.6779, 0.6441], ["O", 0.4253, 0.8322, 0.8023], ["Ca", 0.0377, 0.6571, 0.8329], ["O", 0.7046, 0.3346, 0.5649], ["O", 0.8787, 0.4344, 0.8436], ["Ca", 0.2771, 0.3396, 0.644], ["Ca", 0.9933, 0.7026, 0.6444], ["O", 0.6355, 0.6524, 0.7365], ["O", 0.9778, 0.9816, 0.9659], ["Ca", 0.0005, 0.6769, 0.7597], ["O", 0.7495, 0.3809, 0.7288], ["Ca", 0.3145, 0.8594, 0.9437], ["Ca", 0.8559, 0.5102, 0.5873], ["Ca", 0.337, 0.8459, 0.8419], ["Ca", 0.7943, 0.0356, 0.8758], ["O", 0.1495, 0.7874, 0.8656], ["Ca", 0.5054, 0.326, 0.9425], ["O", 0.8468, 0.4766, 0.6284], ["O", 0.7377, 0.9252, 0.7877], ["Ca", 0.0549, 0.8172, 0.8996], ["O", 0.2594, 0.9848, 0.9147], ["O", 0.1156, 0.7713, 0.9651], ["O", 0.3445, 0.9193, 0.7632], ["O", 0.5074, 0.1575, 0.6276], ["O", 0.1573, 0.3664, 0.5635], ["O", 0.8345, 0.6441, 0.6787], ["Ca", 0.5851, 0.1833, 0.7093], ["Si", 0.2429, 0.0731, 0.6903], ["Ca", 0.041, 0.3533, 0.8411], ["Ca", 0.84, 0.3836, 0.8883], ["Ca", 0.283, 0.3348, 0.7675], ["O", 0.4979, 0.8406, 0.6152], ["O", 0.4559, 0.5597, 0.7746], ["O", 0.5283, 0.015, 0.9623]]}, "definitions": "The barrier for holes is the channel's valence edge less the insulator's, and that for electrons is the insulator's conduction edge less the channel's. By our own rule, the glass's valence edge passes over one filled level for every 20 anions, which in oxides usually puts it 0.2 to 0.7 eV under the highest, and with nitrogen can put it further. Its conduction edge passes over up to as many empty levels that are spread over fewer than ten atoms.", "run_times": ["r²SCAN and HSE06 on the channel's crystal (4 atoms): 11 s on 16 vCPUs (Intel Xeon).", "melt, quench and vibrations of the glass with PET-MAD, 6 runs (111 atoms): 1,901 to 1,991 s each on 4 vCPUs (AMD EPYC).", "r²SCAN relaxation of the glass in the DFT code, 6 runs (111 atoms): 88 to 778 s each on 16 vCPUs (AMD EPYC, Intel Xeon).", "levels of the glass in the DFT code, once with HSE06 and twice with dielectric-dependent PBE0, 6 runs (111 atoms): 280 to 540 s each on 16 vCPUs (AMD EPYC, Intel Xeon).", "melt and quench of the insulator on the channel with PET-MAD, 10 runs (295 atoms): 713 to 2,824 s each on 16 vCPUs (AMD EPYC, Intel Xeon).", "r²SCAN relaxation of the stack in the DFT code, 10 runs (385 atoms): 631 to 1,367 s each on 16 vCPUs (AMD EPYC, Intel Xeon)."]}